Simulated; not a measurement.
{"formula": "GeBr2F10", "space_group": "P2_1/c", "property": "spin–orbit splittings at the band edges", "method": {"name": "r²SCAN with spin–orbit coupling", "program": "dft", "known_error": "In our tests on 11 semiconductors with no atom heavier than tellurium, r²SCAN's split-off energies were typically 5% under the measured ones (in Carrier and Wei, arXiv:cond-mat/0403409), while its gaps are usually too narrow, and its spin splittings have had only one test against measurement (Sakano et al., arXiv:1205.3005)."}, "notes": ["The bands, and so the gap, were made self-consistent with spin–orbit coupling, with no atom moved.", "The crystal has an inversion, which with time reversal keeps every level twofold, so no band's spins are split.", "Coordinates of k are in the reciprocal axes of the conventional cell.", "The remaining notes are on the crystal's structure and ground state.", "The gap of a halide in r²SCAN+rVV10 is typically 25 to 35% too narrow, by our tests."], "values": {"r²SCAN_gap_without_the_coupling_eV": 3.57, "r²SCAN_gap_with_the_coupling_eV": 3.56, "valence_top_at": "Γ", "conduction_bottom_at": "zone-boundary point k = (0.5, 0, 0)", "valence_spin_splitting_meV": 0, "valence_spin_splitting_coefficient_α_eV_Å": 0, "conduction_spin_splitting_meV": 0, "conduction_spin_splitting_coefficient_α_eV_Å": 0}, "structure": {"cell": {"a": 5.045, "b": 12.551, "c": 6.46, "beta": 115.41}, "sites": [["Ge", "2a", 0, 0, 0], ["Br", "4e", 0.317, 0.1374, 0.6628], ["F", "4e", 0.0104, 0.1823, 0.4226], ["F", "4e", -0.0093, 0.0403, 0.7229], ["F", "4e", 0.2873, 0.5979, 0.5358], ["F", "4e", 0.2692, 0.0951, 0.1425], ["F", "4e", 0.4469, 0.7141, 0.9101]], "relaxed_in": "r²SCAN+rVV10", "starting_structure": "a calculated one from the Materials Project"}, "ground_state": {"method": "r²SCAN+rVV10", "program": "dft", "energy_above_hull_meV_per_atom": 0, "magnetic_order": "none"}, "notes_on_the_results": {"notes": ["Without the coupling, neither edge is a threefold level that lies clear of the other bands, so no split-off energy is given."]}, "run_times": {"this_property": ["r²SCAN single point (26 atoms, 24 k-points): 16 s on 4 vCPUs (AMD EPYC).", "r²SCAN single point (26 atoms, 96 k-points): 14 s on 16 vCPUs (AMD EPYC).", "r²SCAN single point with band energies, 3 runs (26 atoms, 24 k-points): from 8 s (bands at 21 k-points) to 14 s (bands at 78 k-points) on 16 vCPUs (AMD EPYC), summing to 30 s.", "r²SCAN+SOC single point with band energies (26 atoms, 24 k-points, with a search for the band edges over many further k-points): 29 s on 16 vCPUs (AMD EPYC).", "Together these used 21 vCPU-minutes."]}}